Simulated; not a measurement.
{"material": "Sb(0001) on Ta₂Si(101) (CuAl₂ structure)", "family": "metal films on silicides and a germanide", "design": {"metal": "Sb(0001)", "substrate": "Ta2Si(101)"}, "interface": "Sb(0001) on Ta₂Si(101) (CuAl₂ structure)", "metal_structure": "α-arsenic", "model": "A clean film on a clean face, at 0 K. It is strained to a common cell with at least six of its atoms to a layer, and never to a smaller one or a multiple of that, even where the two lattices match, so it usually meets the face at many different sites. The work of adhesion is the work to part them, or twice the metal's surface energy if that is less. The contact angle follows from it by the Young–Dupré equation.", "method": "r²SCAN+rVV10 with PAW at 450 eV, in the DFT code. The learned potential PET-MAD searched for the face's reconstruction and the film's placing, and DFT relaxed the lowest that it found, with the ceramic's lower half held and the film's outer layers rigid. There is no dipole correction. Each material's crystal and surface energy, and an insulator's band edges, were calculated once beforehand, and aren't among this design's timed runs.", "check_against_measurements": {"summary": "No measurement of wetting was found for these crystals, so the values are unchecked. On insulating oxides and halides, the same method's changes were 0.73 J/m² off, against 0.84 for predicting none.", "properties": {}}, "caution": "Some of these results are doubtful; see the notes after them.", "work_of_adhesion_J_per_m2": 0.6, "work_to_part_J_per_m2": 2.0, "work_to_part_before_sides_relax_J_per_m2": 3.31, "work_to_part_by_PET_MAD_J_per_m2": 1.69, "given_back_as_sides_relax_J_per_m2": {"film": 0.98, "ceramic": 0.33}, "contact_angle_degrees": 0, "metal_surface_energy_J_per_m2": 0.3, "ceramic_surface_energy_mean_of_both_faces_J_per_m2": 3.06, "first_layer_above_highest_ceramic_atom_angstrom": 1.56, "first_layer_to_nearest_ceramic_atom": {"Sb–Ta": {"least_angstrom": 2.77, "mean_angstrom": 2.83, "film_atoms": 6, "film_atoms_near_the_least": 6, "near_means_within_angstrom": 0.35}, "Sb–Si": {"least_angstrom": 2.6, "mean_angstrom": 3.21, "film_atoms": 6, "film_atoms_near_the_least": 2, "near_means_within_angstrom": 0.35}}, "in_the_top_angstrom_of_a_cell_of_the_bare_face": "1 Si and 2 Ta", "area_angstrom2": 97.9, "film_principal_strains": [0.0611, -0.0522], "angle_as_laid_between_film_shortest_in_plane_bond_and_face_shortest_repeat_degrees": 10.4, "k_mesh": [3, 2, 1], "crystals": ["Ta₂Si is indexed in I4/mcm, with a = 6.153 Å, c = 5.041 Å, as DFT relaxed it. It started from the Materials Project's entry mp-2783, which PET-MAD relaxed first.", "Sb is indexed in R-3m, with a = 4.328 Å, c = 11.344 Å, as DFT relaxed it. It started from the Crystallography Open Database's entry 9009655, which PET-MAD relaxed first."], "structure_relaxed_by_PET_MAD": {"cell_angstrom": [[-6.291, 4.867, 0.0], [-7.53, -9.734, 0.0], [0.0, 0.0, 32.563]], "elements": ["Ta", "Ta", "Ta", "Ta", "Si", "Si", "Si", "Si", "Ta", "Ta", "Ta", "Ta", "Ta", "Ta", "Ta", "Ta", "Si", "Si", "Si", "Si", "Ta", "Ta", "Ta", "Ta", "Ta", "Ta", "Ta", "Ta", "Si", "Si", "Si", "Si", "Ta", "Ta", "Ta", "Ta", "Ta", "Ta", "Ta", "Ta", "Si", "Si", "Si", "Si", "Ta", "Ta", "Ta", "Ta", "Ta", "Ta", "Ta", "Ta", "Si", "Si", "Si", "Si", "Ta", "Ta", "Ta", "Ta", "Ta", "Ta", "Ta", "Ta", "Si", "Si", "Si", "Si", "Ta", "Ta", "Ta", "Ta", "Sb", "Sb", "Sb", "Sb", "Sb", "Sb", "Sb", "Sb", "Sb", "Sb", "Sb", "Sb", "Sb", "Sb", "Sb", "Sb", "Sb", "Sb", "Sb", "Sb", "Sb", "Sb", "Sb", "Sb", "Sb", "Sb", "Sb", "Sb", "Sb", "Sb", "Sb", "Sb", "Sb", "Sb", "Sb", "Sb"], "positions_angstrom": [[-9.538, -1.682, 5.583], [-4.51, -1.682, 5.583], [-5.773, 3.185, 5.583], [-8.275, -6.549, 5.583], [-6.971, -2.41, 5.5], [-1.943, -2.41, 5.5], [-3.206, 2.457, 5.5], [-5.708, -7.277, 5.5], [-5.642, -4.656, 6.112], [-6.906, 0.211, 6.112], [-1.877, 0.211, 6.112], [-10.67, -4.656, 6.112], [-8.235, -4.028, 7.254], [-3.206, -4.028, 7.254], [-4.47, 0.839, 7.254], [-6.971, -8.894, 7.254], [-8.155, -1.423, 7.668], [-3.127, -1.423, 7.668], [-11.92, -6.29, 7.668], [-6.892, -6.29, 7.668], [-5.668, -2.113, 7.96], [-6.931, 2.754, 7.96], [-9.432, -6.98, 7.96], [-10.696, -2.113, 7.96], [-5.676, -4.627, 9.278], [-6.939, 0.24, 9.278], [-1.911, 0.24, 9.278], [-10.704, -4.627, 9.278], [-9.458, -0.462, 9.57], [-4.43, -0.462, 9.57], [-13.223, -5.329, 9.57], [-8.195, -5.329, 9.57], [-8.165, -2.733, 9.935], [-3.137, -2.733, 9.935], [-4.4, 2.134, 9.935], [-6.902, -7.6, 9.935], [-5.728, -2.116, 11.169], [-6.989, 2.739, 11.19], [-9.497, -6.979, 11.191], [-10.758, -2.125, 11.191], [-4.408, -4.384, 11.551], [-5.667, 0.49, 11.56], [-8.171, -9.236, 11.55], [-9.437, -4.377, 11.563], [-8.183, -0.226, 11.902], [-3.15, -0.211, 11.897], [-11.952, -5.09, 11.906], [-6.924, -5.092, 11.901], [-8.172, -2.726, 13.15], [-3.113, -2.725, 13.102], [-4.39, 2.143, 13.153], [-6.896, -7.581, 13.139], [-5.67, -3.401, 13.462], [-6.888, 1.44, 13.528], [-1.885, 1.467, 13.498], [-10.685, -3.405, 13.508], [-5.579, -0.831, 13.824], [-6.838, 4.046, 13.788], [-9.359, -5.67, 13.852], [-10.619, -0.806, 13.829], [-8.139, -0.196, 15.126], [-3.145, -0.17, 15.041], [-11.949, -5.018, 15.11], [-6.89, -4.998, 15.093], [-6.885, -2.403, 15.504], [-8.188, 2.364, 15.415], [-10.641, -7.275, 15.515], [-11.925, -2.455, 15.456], [-4.36, -3.149, 15.654], [-5.55, 1.617, 15.863], [-8.162, -7.969, 15.772], [-9.351, -3.285, 15.784], [-20.542, -0.845, 16.817], [-18.339, -5.741, 17.387], [-23.942, -5.707, 16.969], [-21.721, -10.608, 17.599], [-25.223, -9.497, 17.948], [-15.736, -3.457, 18.447], [-20.927, -4.652, 17.871], [-19.526, -8.724, 18.041], [-22.785, -8.271, 18.798], [-20.669, -12.584, 19.582], [-18.47, -2.471, 18.732], [-16.314, -6.075, 19.473], [-13.335, -5.452, 21.771], [-17.736, -4.64, 21.771], [-15.845, -8.696, 21.771], [-20.246, -7.885, 21.771], [-18.355, -11.941, 21.771], [-22.755, -11.13, 21.771], [-19.833, -3.018, 23.282], [-17.942, -7.074, 23.282], [-22.343, -6.263, 23.282], [-20.452, -10.318, 23.282], [-24.853, -9.507, 23.282], [-15.432, -3.829, 23.282], [-20.039, -5.452, 25.553], [-18.148, -9.507, 25.553], [-22.549, -8.696, 25.553], [-20.658, -12.752, 25.553], [-17.529, -2.207, 25.553], [-15.639, -6.263, 25.553], [-13.335, -5.452, 27.063], [-17.736, -4.64, 27.063], [-15.845, -8.696, 27.063], [-20.246, -7.885, 27.063], [-18.355, -11.941, 27.063], [-22.755, -11.13, 27.063]]}, "structure_relaxed_by_DFT": {"cell_angstrom": [[-6.291, 4.867, 0.0], [-7.53, -9.734, 0.0], [0.0, 0.0, 32.563]], "elements": ["Ta", "Ta", "Ta", "Ta", "Si", "Si", "Si", "Si", "Ta", "Ta", "Ta", "Ta", "Ta", "Ta", "Ta", "Ta", "Si", "Si", "Si", "Si", "Ta", "Ta", "Ta", "Ta", "Ta", "Ta", "Ta", "Ta", "Si", "Si", "Si", "Si", "Ta", "Ta", "Ta", "Ta", "Ta", "Ta", "Ta", "Ta", "Si", "Si", "Si", "Si", "Ta", "Ta", "Ta", "Ta", "Ta", "Ta", "Ta", "Ta", "Si", "Si", "Si", "Si", "Ta", "Ta", "Ta", "Ta", "Ta", "Ta", "Ta", "Ta", "Si", "Si", "Si", "Si", "Ta", "Ta", "Ta", "Ta", "Sb", "Sb", "Sb", "Sb", "Sb", "Sb", "Sb", "Sb", "Sb", "Sb", "Sb", "Sb", "Sb", "Sb", "Sb", "Sb", "Sb", "Sb", "Sb", "Sb", "Sb", "Sb", "Sb", "Sb", "Sb", "Sb", "Sb", "Sb", "Sb", "Sb", "Sb", "Sb", "Sb", "Sb", "Sb", "Sb"], "positions_angstrom": [[-9.538, -1.682, 5.583], [-4.51, -1.682, 5.583], [-5.773, 3.185, 5.583], [-8.275, -6.549, 5.583], [-6.971, -2.41, 5.5], [-1.943, -2.41, 5.5], [-3.206, 2.457, 5.5], [-5.708, -7.277, 5.5], [-5.642, -4.656, 6.112], [-6.906, 0.211, 6.112], [-1.877, 0.211, 6.112], [-10.67, -4.656, 6.112], [-8.235, -4.028, 7.254], [-3.206, -4.028, 7.254], [-4.47, 0.839, 7.254], [-6.971, -8.894, 7.254], [-8.155, -1.423, 7.668], [-3.127, -1.423, 7.668], [-11.92, -6.29, 7.668], [-6.892, -6.29, 7.668], [-5.668, -2.113, 7.96], [-6.931, 2.754, 7.96], [-9.432, -6.98, 7.96], [-10.696, -2.113, 7.96], [-5.676, -4.627, 9.278], [-6.939, 0.24, 9.278], [-1.911, 0.24, 9.278], [-10.704, -4.627, 9.278], [-9.458, -0.462, 9.57], [-4.43, -0.462, 9.57], [-13.223, -5.329, 9.57], [-8.195, -5.329, 9.57], [-8.165, -2.733, 9.935], [-3.137, -2.733, 9.935], [-4.4, 2.134, 9.935], [-6.902, -7.6, 9.935], [-5.694, -2.099, 11.204], [-6.966, 2.759, 11.217], [-9.465, -6.968, 11.225], [-10.728, -2.112, 11.207], [-4.41, -4.375, 11.548], [-5.671, 0.504, 11.561], [-8.171, -9.228, 11.546], [-9.439, -4.372, 11.552], [-8.185, -0.182, 11.882], [-3.152, -0.166, 11.88], [-11.953, -5.062, 11.87], [-6.925, -5.056, 11.884], [-8.218, -2.729, 13.143], [-3.158, -2.722, 13.133], [-4.418, 2.142, 13.162], [-6.927, -7.586, 13.148], [-5.701, -3.392, 13.476], [-6.922, 1.459, 13.541], [-1.904, 1.493, 13.513], [-10.718, -3.405, 13.498], [-5.626, -0.808, 13.832], [-6.874, 4.069, 13.782], [-9.388, -5.641, 13.842], [-10.65, -0.803, 13.804], [-8.165, -0.142, 15.174], [-3.182, -0.135, 15.037], [-11.956, -4.987, 15.137], [-6.896, -4.993, 15.133], [-6.962, -2.39, 15.502], [-8.225, 2.41, 15.448], [-10.698, -7.236, 15.521], [-11.979, -2.438, 15.468], [-4.408, -3.138, 15.673], [-5.597, 1.627, 15.863], [-8.216, -7.893, 15.806], [-9.396, -3.305, 15.765], [-20.555, -0.773, 16.755], [-18.333, -5.718, 17.382], [-24.073, -5.716, 16.888], [-21.743, -10.51, 17.627], [-25.201, -9.552, 17.979], [-15.775, -3.428, 18.469], [-20.954, -4.688, 17.902], [-19.514, -8.646, 18.128], [-22.826, -8.159, 18.783], [-20.681, -12.598, 19.533], [-18.621, -2.524, 18.732], [-16.31, -6.102, 19.417], [-13.358, -5.428, 21.637], [-17.758, -4.617, 21.637], [-15.868, -8.672, 21.637], [-20.268, -7.861, 21.637], [-18.378, -11.917, 21.637], [-22.778, -11.106, 21.637], [-19.856, -2.994, 23.147], [-17.965, -7.05, 23.147], [-22.365, -6.239, 23.147], [-20.475, -10.295, 23.147], [-24.875, -9.484, 23.147], [-15.455, -3.806, 23.147], [-20.062, -5.428, 25.418], [-18.171, -9.484, 25.418], [-22.572, -8.672, 25.418], [-20.681, -12.728, 25.418], [-17.552, -2.183, 25.418], [-15.661, -6.239, 25.418], [-13.358, -5.428, 26.928], [-17.758, -4.617, 26.928], [-15.868, -8.672, 26.928], [-20.268, -7.861, 26.928], [-18.378, -11.917, 26.928], [-22.778, -11.106, 26.928]]}, "work_of_adhesion_is_capped": "The calculated work to part is larger than the metal's own work of cohesion, so the work of adhesion is the latter. The work to part is the interface's, and a margin of under about 0.1 J/m² doesn't settle which would break first.", "notes_on_the_results": {"warnings": ["The first layer's atoms have moved sideways against one another by 1.0 Å in rms, so that layer has turned or rearranged under the rest of the film, and the results are for that structure. In PET-MAD this placing takes 1.69 J/m² to part, against a median of 1.62 for all 16.", "The ceramic's top, from which the height is taken, is at its highest Ta, and 0.22 Å above the bare face's. Of the atoms in its outer 1 Å, 7 of 8 Ta have risen by 0.10 to 0.31 Å and 4 of 4 Si have sunk by 0.12 to 0.19 Å. The rest have kept their heights within 0.1 Å.", "In every placing that PET-MAD tried, some atom left its layer, so this interface is not abrupt."]}, "run_times": ["search of a film's placings with PET-MAD (108 atoms): 100 s on 16 vCPUs (AMD EPYC).", "r²SCAN+rVV10 relaxation of a slab, 6 runs (36 to 108 atoms): 40 to 501 s each on 16 vCPUs (AMD EPYC, Intel Xeon)."]}